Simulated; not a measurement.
{"formula": "SiC", "space_group": "F-43m", "property": "point defect", "of": {"defect": "interstitial Mn"}, "method": {"name": "DD-RSH-CAM supercell at one k-point, with the atoms relaxed from where r²SCAN left them after a search in PBEsol, and corrected for its size, with r²SCAN's changes of energy in a larger supercell of 144 atoms", "program": "VASP 6.6.1, with our DFT code for the band gap and the permittivities, and pydefect 0.10.1 for the correction", "known_error": "Only four levels of V to Ni in semiconductors were checked, which were 0.5 eV from measured ones on average and up to 1.2; those tests had no larger supercell and no relaxation in the hybrid. This method failed a later check on impurities of many sorts, though it would have passed without the cases in Ge. It missed 6 of 24 measured levels, and we allowed at most a fifth. With each missed one put at a band edge, it was off by 19% of the gap on average, and a guess of mid-gap by 28%. That leaves out 82 more, which it hadn't settled or hadn't been run for. Of the 17 in hosts other than Ge it missed 3, and was off by 14%, against that guess's 25%."}, "notes": ["VASP then relaxed the perfect cell and five of the defect's structures in DD-RSH-CAM, on the same lattice. The perfect cell's atoms hardly moved. The valence-band top is the perfect cell's highest level, moved by r²SCAN's step from its k-point to the true top, and the gap of 2.5 eV is DD-RSH-CAM's by our DFT code. DD-RSH-CAM's share of exact exchange falls from 100% at short range to 15% at long range, which is the inverse of the crystal's electronic permittivity, and is half way between at 0.3 Å.", "Where Mn has a partly filled d or f shell, its levels are less sure, since its starting structures and spins come from semilocal functionals, and a hybrid too can misplace such a shell.", "Only its likeliest places were calculated, so a lower one may have been missed. Only the nearest neighbours are listed, so longer bonds may be left out.", "The remaining notes are on the crystal's structure and ground state.", "The gap in r²SCAN is typically 20 to 30% too narrow, by our tests."], "caution": "Some of these results are doubtful; see the notes after them.", "structure": {"cell": {"a": 4.356}, "sites": [["Si", "4a", 0, 0, 0], ["C", "4c", 0.25, 0.25, 0.25]], "relaxed_in": "r²SCAN", "starting_structure": "a measured one from the Crystallography Open Database"}, "values": {"host_band_gap_eV": 2.46, "stable_charges": null, "transition_levels": [{"charges": "+2/+1", "above_valence_band_eV": null, "below_conduction_band_eV": null}, {"charges": "+1/0", "above_valence_band_eV": null, "below_conduction_band_eV": null}]}, "ground_state": {"method": "r²SCAN", "program": "our DFT code", "energy_above_hull_meV_per_atom": 0, "magnetic_order": "none"}, "notes_on_the_results": {"notes": ["Charges from +5 to +1 were calculated, in a supercell of 72 atoms whose images lie 9.7 Å apart. There, at one mean-value k-point, away from Γ, VASP relaxed 32 defect structures with PBEsol, and then, with r²SCAN, the best at each charge that the defect held. A relaxation stops, often at its first step in the second functional, once it is predicted to gain under 4 meV more in the first or 8 meV in the second, and that gain is counted. One that runs out of steps may have up to 50 meV left. The size correction (after Kumagai and Oba) uses a static permittivity of 9.8.", "With r²SCAN, VASP also relaxed the states that are stable or nearly so in a larger supercell, of 144 atoms whose images lie 12.7 Å apart, and corrected them likewise. That changed their energies by −0.09 eV at +3, −0.09 eV at +2 and −0.03 eV at +1. DD-RSH-CAM wasn't run in that cell, and its energies at those charges are given the same changes.", "As the Fermi level rises through the gap, the defect's charge seems to go from +2 to +1, then 0. (+2/+1) isn't settled: at a charge of +1, a further electron may well be held like the one before it, but this method can't show by how much. (+1/0) isn't settled: at a charge of +1, a further electron may well be held like the one before it, but this method can't show by how much. It isn't known whether the defect can turn negative.", "Counting from the valence-band top, the study from r²SCAN's energies, in HSE06's gap of 2.2 eV, has (+2/+1) at 1.35 eV; (+1/0) shallow, about 0.042 eV from the conduction-band bottom by a hydrogen-like model. That puts (+2/+1) 0.88 eV below HSE06's conduction-band bottom.", "At a charge of +2, with five unpaired electrons and 90% of the atoms' spin on one Mn, it has 4 C at 1.97 Å and 6 Si at 2.36 Å.", "At a charge of +1 it can rearrange, but the best such structure that was found misses being stable by 0.63 eV where it comes nearest: it has 4 Si at 2.07 Å and 6 C at 2.18 Å.", "The defect's own relaxation in DD-RSH-CAM gained 0.09 eV at +5, 0.06 eV at +4, 0.04 eV at +3, 0.02 eV at +2 and 0.00 eV at +1.", "These further numbers aren't settled. By DD-RSH-CAM's own states, at +5, +4, +3, +2 and +1, (+2/+1) lies 0.46 eV inside the conduction band.", "The functionals r²SCAN and HSE06 agree that this defect can turn positive (a donor level), and that it is stable at a charge of +2, +1 and 0. A level counts here however deep it is, and needn't dope the crystal. Further charges may be stable in each. The defect has no settled list of charges in DD-RSH-CAM. Of the levels that can be compared, (+2/+1) differs most: r²SCAN and HSE06 put it 61% and 65% of the way up their gaps, and differ by 4% of the gap. Levels that aren't settled in DD-RSH-CAM are left out of this comparison, and the functionals may differ more on those. These results aren't independent: each hybrid starts from r²SCAN's structures and spins and tries no other charge, and r²SCAN takes HSE06's band edges.", "Across a series of dopants between the atoms in this crystal, r²SCAN, HSE06 and DD-RSH-CAM agree on the trend of the levels that all three give as values. Among 9 dopants, 35 pairs of those levels have the same charges and lie at least 5% of the gap apart in some functional, and all three put 35 of these pairs in the same order. That leaves out any level that one of them doesn't settle, on which they may agree less. On whether a dopant can turn positive, negative, both or neither anywhere in the gap, they agree for 9 of the 9 whose stable charges all three give."]}, "run_times": {"this_property": ["Our DFT code, r²SCAN DFPT permittivity and Born charges with their ground state (2 atoms, 432 k-points, further k-points of its own for the field's response): 5 s on 4 vCPUs (Intel Xeon Platinum 8488C).", "Our DFT code, RPA@r²SCAN dielectric matrix at one q-point with its ground state (2 atoms, 16 k-points, 186 empty bands, 150 eV screening cutoff): 2 s on 4 vCPUs (Intel Xeon).", "Our DFT code, DD-RSH-CAM single point (2 atoms, 432 k-points): 3 s on 16 vCPUs (AMD EPYC).", "Our DFT code, DD-RSH-CAM's screened stand-in single point with band energies (2 atoms, 432 k-points, bands at 1 k-point): 5 s on 16 vCPUs (AMD EPYC).", "Our DFT code, r²SCAN single point (2 atoms, 432 k-points): 3 s on 4 vCPUs (AMD EPYC).", "Our DFT code, HSE06 single point with band energies (2 atoms, 432 k-points, bands at 1 k-point): 4 s on 16 vCPUs (AMD EPYC).", "Our DFT code, r²SCAN single point with band energies (2 atoms, 10×10×10 k-mesh, bands at 4 k-points): 3 s on 4 vCPUs (AMD EPYC).", "Our DFT code, r²SCAN DFPT Γ-point phonons, permittivity and Born charges with their ground state (2 atoms, 432 k-points, further k-points of its own for the field's response): 5 s on 4 vCPUs (AMD EPYC).", "pydefect, finite-size charge corrections, 45 runs: 2 to 4 s each on 4 vCPUs (AMD EPYC), summing to 1.8 min.", "Its runs, timed or not, include those on the perfect crystal, and the semilocal search for the defect's structures."]}}